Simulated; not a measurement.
{"formula": "C12H8N2O6U", "space_group": "Cc", "property": "magnetic ground state among collinear orders", "method": {"name": "r²SCAN+rVV10", "program": "dft", "known_error": "On compounds of Ce, Yb and the actinides in our tests, it told rightly whether a magnet has a net moment or is an antiferromagnet in 29 of 41, and gave moments to 30 of 43 that have no magnetic order."}, "notes": ["The values leave out spin–orbit coupling.", "The gap in r²SCAN+rVV10 is typically 20 to 30% too narrow, by our tests.", "With spin–orbit coupling a gap in r²SCAN+rVV10 is usually too narrow, so it needn't be nearer the real one than the gap without."], "structure": {"cell": {"a": 8.397, "b": 12.395, "c": 11.83, "beta": 98.38}, "sites": [["N", "4a", 0, 0.0228, 0], ["N", "4a", 0.0089, 0.3342, 0.0241], ["H", "4a", 0.0792, 0.3942, 0.1865], ["H", "4a", 0.1085, 0.004, 0.8566], ["H", "4a", 0.1032, 0.239, 0.6215], ["H", "4a", 0.1619, 0.1313, 0.2509], ["H", "4a", 0.159, 0.2874, 0.4235], ["H", "4a", 0.3242, 0.1563, 0.7569], ["H", "4a", 0.3753, 0.0732, 0.9477], ["H", "4a", 0.404, 0.1387, 0.1492], ["U", "4a", 0.2375, 0.4144, 0.9261], ["C", "4a", 0.0164, 0.0568, 0.1089], ["C", "4a", 0.1273, 0.0303, 0.9447], ["C", "4a", 0.1583, 0.1007, 0.1649], ["C", "4a", 0.2176, 0.2206, 0.5941], ["C", "4a", 0.2467, 0.2458, 0.4845], ["C", "4a", 0.275, 0.0701, 0.9956], ["C", "4a", 0.291, 0.1061, 0.1077], ["C", "4a", 0.3396, 0.1729, 0.6692], ["C", "4a", 0.3694, 0.4555, 0.6651], ["C", "4a", 0.3947, 0.219, 0.4537], ["C", "4a", 0.4408, 0.2506, 0.3401], ["C", "4a", 0.483, 0.1454, 0.6311], ["O", "4a", 0.0745, 0.2933, 0.8202], ["O", "4a", 0.1053, 0.4792, 0.3716], ["O", "4a", 0.2478, 0.5034, 0.1063], ["O", "4a", 0.3651, 0.307, 0.9816], ["O", "4a", 0.3759, 0.4223, 0.7663], ["O", "4a", 0.3588, 0.3128, 0.2758]], "relaxed_in": "r²SCAN+rVV10", "starting_structure": "a measured one from the Crystallography Open Database"}, "values": {"magnetic_order": "none", "kind_of_order_is_decided_in_this_method": true, "net_moment_μB_per_formula_unit": 0.0}, "ground_state": {"method": "r²SCAN+rVV10", "program": "dft", "energy_above_hull_meV_per_atom": 213}, "notes_on_the_results": {"notes": ["Its volume ends 6% smaller than in the measured structure from which it began. The calculation leaves out thermal and zero-point expansion.", "No moments survive from a start with parallel spins."]}}